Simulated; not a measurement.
{"formula": "ScTi3Ir4", "space_group": "P4/mmm", "property": "relaxed structure and formation energy", "method": {"name": "r²SCAN", "program": "dft", "known_error": "On alloys and other crystals with few anions or none in our tests, it missed measured formation enthalpies by 0.05 eV per atom and volumes by 1.5% on average. Its competing phases and elements may have used any of our builds. Put on one zero, their energies agreed within 0.13 meV per atom in nine of ten, but about one magnetic run in fifty ended in another state."}, "notes": ["A learned potential took the relaxation's first steps, and DFT finished it. No distortion of lower symmetry was looked for, except any that an order of spins or orbitals brings, so the crystal may be unstable against one.", "The values with spin–orbit coupling rest on a further run, with no atom moved. All the others leave it out.", "The hull is built from a list of measured and predicted phases of these elements, in the same method. Most of those were relaxed by a learned potential and then loosely by DFT, which in a few left the potential's cell as it was.", "In our tests the cohesive energies of 22 transition metals missed by 0.4 eV per atom on average, and a compound carries its elements' errors in proportion.", "The states at the Fermi level are averaged over about 0.1 eV.", "A label such as Ti1 counts that element's sites, in the structure's order.", "The formation energy is relative to hcp Sc (ferromagnetic in r²SCAN, unlike the real metal; the moments lower that metal by about 40 meV per Sc atom), ω-Ti (lower in r²SCAN than its usual form) and fcc Ir.", "Our list of phases has no other structure of this formula, so none was compared."], "structure": {"cell": {"a": 4.218, "c": 6.893}, "sites": [["Sc", "1a", 0, 0, 0], ["Ti", "1b", 0, 0, 0.5], ["Ti", "1c", 0.5, 0.5, 0], ["Ti", "1d", 0.5, 0.5, 0.5], ["Ir", "4i", 0, 0.5, 0.265]], "relaxed_in": "r²SCAN", "before_relaxation": {"source": "a calculated one from the Alexandria database", "space_group": "P4/mmm", "cell": {"a": 4.238, "c": 6.93}, "sites": [["Sc", "1a", 0, 0, 0], ["Ti", "1b", 0, 0, 0.5], ["Ti", "1c", 0.5, 0.5, 0], ["Ti", "1d", 0.5, 0.5, 0.5], ["Ir", "4i", 0, 0.5, 0.263]]}}, "values": {"formation_energy_eV_per_atom": -0.951, "energy_above_hull_meV_per_atom": 47, "cohesive_energy_eV_per_atom": 6.77, "band_gap_eV": 0.0, "states_at_fermi_level_per_eV_per_atom": 0.85, "unenhanced_sommerfeld_coefficient_mJ_per_K2_per_mol_of_atoms": 2.0, "density_g_per_cm3": 12.96, "volume_Å3_per_atom": 15.33, "magnetic_order": "none", "formation_energy_with_spin_orbit_eV_per_atom": -0.943, "band_gap_with_spin_orbit_eV": 0.0, "states_at_fermi_level_with_spin_orbit_per_eV_per_atom": 0.86, "dimensions_of_bonding": 3, "is_polar": false, "nearest_neighbours_Å": {"Ti–Ir": 2.66, "Sc–Ir": 2.79}, "neighbours": {"Sc": "8 Ir at 2.79 Å and 6 Ti (4 at 2.98 and 2 at 3.45 Å)", "Ti1": "8 Ir at 2.66 Å, 4 Ti at 2.98 Å and 2 Sc at 3.45 Å", "Ti2": "8 Ir at 2.79 Å, 4 Sc at 2.98 Å and 2 Ti at 3.45 Å", "Ti3": "8 Ir at 2.66 Å and 6 Ti (4 at 2.98 and 2 at 3.45 Å)", "Ir": "6 Ti (4 at 2.66 and 2 at 2.79 Å), 2 Sc at 2.79 Å and 4 Ir at 2.98 Å"}, "lowest_mixture_of_other_formulas": [{"formula": "TiIr", "space_group": "Cmmm", "share_of_atoms": 0.75, "formation_energy_eV_per_atom": -0.957, "structure_is_from": "OQMD"}, {"formula": "ScIr", "space_group": "Pm-3m", "share_of_atoms": 0.25, "formation_energy_eV_per_atom": -1.122, "structure_is_from": "the Materials Project"}], "energy_above_that_mixture_meV_per_atom": 47}, "notes_on_the_results": {"notes": ["No lower state came from starting with parallel or opposed spins. The first, coarse run had moments, which died in the relaxation."]}, "run_times": {"relaxation_and_ground_state": ["The learned potential PET-MAD, first guess at the structure, which DFT may not use (8 atoms): 17 s on 4 vCPUs (AMD EPYC).", "r²SCAN single point, 10 runs: from 8 s (8 atoms, 294 k-points, light settings) to 27 s (16 atoms, 144 k-points, spin-polarised, light settings) on 4 vCPUs (AMD EPYC), summing to 2.8 min.", "r²SCAN single point (16 atoms, 144 k-points, spin-polarised, light settings): 17 s on 16 vCPUs (AMD EPYC).", "r²SCAN relaxation, 3 runs (8 atoms): from 9 s to 14 s (both of those: 294 k-points, spin-polarised, 6 steps) on 16 vCPUs (AMD EPYC), summing to 34 s.", "r²SCAN single point with band energies (8 atoms, 384 k-points, bands at 186 k-points): 15 s on 4 vCPUs (AMD EPYC).", "r²SCAN single point with density of states (8 atoms, 245 k-points, 1,960-point k-mesh for the density of states): 13 s on 4 vCPUs (AMD EPYC).", "r²SCAN+SOC single point with density of states (8 atoms, 245 k-points, 1,960-point k-mesh for the density of states): 23 s on 16 vCPUs (AMD EPYC).", "Together these used 34 vCPU-minutes."]}}